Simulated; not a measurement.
{"formula": "BaFe12O19", "space_group": "P6_3/mmc", "property": "the optical frequencies, with the atoms that move in each", "method": {"name": "lattice dynamics at Γ, starting from the crystal as relaxed in PBE0", "program": "our DFT code", "as_run": ["Our DFT code calculated the vibrations at Γ by perturbation theory in PBE0, for the relaxed crystal, in its magnetic order. The force constants come from a coarser k-mesh than usual, on which soft polar vibrations come out too soft."], "in_general": "The harmonic frequencies at the zone centre of the primitive cell are calculated in the ground state's own method and magnetic order, for a metal or an insulator. They leave out the longitudinal shift, anharmonicity and the rest of the zone, so they can't show that a crystal is stable. Against 15 or more crystals' measurements, r²SCAN's and HSE06's highest frequency was typically 2 or 3% off, more if soft. Our DFT code gives the force constants, or VASP the forces on displaced atoms, from which our own scripts take them. The scripts impose the crystal's symmetry and the acoustic sum rule, and find the modes."}, "notes": ["Our DFT code calculated the vibrations at Γ by perturbation theory in PBE0, for the relaxed crystal, in its magnetic order. The force constants come from a coarser k-mesh than usual, on which soft polar vibrations come out too soft."], "caution": "Some of these results are doubtful; see the notes after them.", "structure": {"cell": {"a": 5.889, "c": 23.161}, "sites": [["Ba", "2c", "1/3", "2/3", 0.25], ["Fe", "2a", 0, 0, 0], ["Fe", "2b", 0, 0, 0.25], ["Fe", "4f", "1/3", "2/3", 0.5271], ["Fe", "4f", "1/3", "2/3", 0.6903], ["Fe", "12k", 0.1687, 0.3374, 0.1083], ["O", "4e", 0, 0, 0.1505], ["O", "4f", "1/3", "2/3", 0.0547], ["O", "6h", 0.8184, 0.6368, 0.25], ["O", "12k", 0.1569, 0.3138, 0.5518], ["O", "12k", 0.4978, -0.0044, 0.1492]], "relaxed_in": "PBE0", "starting_structure": "a measured one from the Crystallography Open Database"}, "values": {"lowest_optical_vibration_at_Γ_in_cm⁻¹": null, "highest_vibration_at_Γ_without_the_longitudinal_shift_in_cm⁻¹": null}, "notes_on_the_results": {"notes": ["This tool's values are printed only as calculated, and are too unsure to count as results. It has a soft vibration that may be polar, which may need a finer k-mesh than is used for a cell of this size.", "Optical vibrations at Γ in cm⁻¹, each with the element that has the largest share of its kinetic energy: 67i (90% Fe), 38i (88% Fe), 50 (×2, 71% Fe), 52 (×2, 47% Fe), 88 (×2, 72% Ba), 89 (×2, 76% Fe), 97 (70% Fe), 97 (72% Ba), 102 (×2, 58% Ba), 113 (81% Ba), 118 (85% Fe), 118 (85% Fe), 123 (91% Fe), 124 (91% Fe), 128 (×2, 76% Fe), 132 (×2, 88% Fe), 141 (69% Fe), 166 (×2, 66% Fe), 167 (×2, 85% Fe), 171 (×2, 91% Fe), 171 (×2, 78% Fe), 173 (×2, 78% Fe), 175 (×2, 90% Fe), 182 (×2, 92% Fe), 182 (×2, 93% Fe), 186 (93% O), 186 (93% O), 189 (77% Fe), 196 (85% Fe), 209 (86% Fe), 213 (×2, 78% Fe), 214 (89% Fe), 216 (×2, 78% Fe), 217 (85% Fe), 220 (79% Fe), 225 (×2, 60% Fe), 231 (×2, 72% O), 242 (×2, 52% O), 247 (×2, 51% O), 248 (×2, 84% O), 259 (×2, 63% Fe), 260 (76% Fe), 267 (×2, 52% Fe), 273 (100% O), 273 (100% O), 280 (×2, 88% O), 281 (×2, 91% O), 281 (×2, 83% O), 286 (×2, 78% O), 292 (52% O), 295 (×2, 73% Fe), 301 (83% Fe), 315 (100% O), 315 (100% O), 315 (74% Fe), 319 (×2, 65% Fe), 322 (×2, 64% O), 326 (×2, 76% O), 328 (61% O), 333 (87% Fe), 336 (59% Fe), 337 (×2, 63% Fe), 344 (68% Fe), 346 (×2, 95% O), 349 (×2, 91% O), 356 (62% O), 358 (×2, 82% Fe), 360 (58% O), 362 (×2, 86% Fe), 387 (×2, 90% O), 390 (×2, 90% O), 391 (×2, 91% O), 396 (×2, 92% O), 405 (58% O), 416 (×2, 88% O), 416 (66% O), 416 (56% O), 417 (×2, 88% O), 417 (×2, 88% O), 418 (×2, 87% O), 422 (53% Fe), 438 (91% O), 438 (91% O), 439 (92% O), 439 (92% O), 456 (×2, 83% O), 457 (×2, 84% O), 457 (×2, 91% O), 457 (61% O), 457 (×2, 91% O), 467 (72% O), 467 (62% O), 477 (62% O), 491 (86% O), 496 (83% O), 503 (85% O), 512 (93% O), 517 (90% O), 529 (×2, 92% O), 530 (×2, 90% O), 531 (×2, 91% O), 531 (×2, 90% O), 537 (×2, 86% O), 538 (×2, 88% O), 538 (×2, 86% O), 540 (×2, 88% O), 567 (×2, 79% O), 567 (×2, 79% O), 604 (85% O), 614 (×2, 96% O), 616 (×2, 97% O), 616 (×2, 96% O), 618 (×2, 97% O), 623 (90% O), 623 (89% O), 679 (99% O), 679 (99% O), 680 (78% O), 696 (90% O), 700 (93% O), 700 (92% O), 703 (93% O), 707 (99% O), 710 (98% O), 735 (99% O), 735 (99% O). In a polar crystal these are the transverse frequencies.", "An imaginary frequency means that in PBE0 the crystal would distort along that vibration. Moving the atoms along the vibration at 67i cm⁻¹ would lower the space group to P6_3mc.", "By site, the lowest vibration's kinetic energy is 89% Fe2.", "With an imaginary vibration, no element's frequency in step with its copies is given, nor the root mean square of all."]}, "run_times": {"this_calculation": ["Our DFT code, PBE0 DFPT Γ-point phonons with their ground state (64 atoms, 9 k-points, spin-polarised): 2.6 h on 32 vCPUs (AMD EPYC)."]}}